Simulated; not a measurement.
{"formula": "Gd2Si4CN6", "space_group": "P2_1/c", "property": "electric field gradients and quadrupole couplings", "method": {"name": "r²SCAN", "program": "dft", "known_error": "In our tests on 74 crystals, none a known magnet or with a U, 83 quadrupole couplings lay typically 10% from the measured ones, but small ones can be far off, and in four salts with nearly degenerate d orbitals Fe's Mössbauer splittings were mostly 1.6 to 3 times too large."}, "notes": ["The gradients are for atoms at rest. Vzz is the tensor's principal value of largest size. A coupling is the size of eQVzz/h, for the isotope's tabulated quadrupole moment Q (Stone, IAEA, INDC(NDS)-0833, 2021). A site's number counts its element's sites in the structure's order.", "Spin–orbit coupling is left out, which can move the gradients at and beside Gd. In our tests it moved some heavy elements' by next to nothing, and Bi's in Bi₂Se₃ by over half.", "The gradient at Gd1 and Gd2 is less sure than the known error says: in our tests on three metals, Gd's was 0.4 to 1.6 times the measured one.", "The gradients are those of the magnetic state, whose order, uneven filling of the orbitals or slight distortion can give a site a gradient or an asymmetry that the structure's symmetry forbids. Where it makes a site's atoms differ, the largest is given. An NQR line leaves out the hyperfine field of that order, which would split it.", "The remaining notes are on the crystal's structure and ground state.", "The gap in r²SCAN is typically 20 to 30% too narrow, by our tests.", "r²SCAN can choose the wrong magnetic order, or give one to a crystal that really has none."], "caution": "Some of these results are doubtful; see the notes after them.", "values": {"sites": {"Gd1": {"Vzz_1e21_V_per_m2": 30.3, "asymmetry": 0.29, "isotope": "155Gd", "quadrupole_coupling_size_MHz": 931, "highest_NQR_line_MHz": 472}, "Gd2": {"Vzz_1e21_V_per_m2": -27.6, "asymmetry": 0.99, "isotope": "155Gd", "quadrupole_coupling_size_MHz": 847, "highest_NQR_line_MHz": 488}, "Si1": {"Vzz_1e21_V_per_m2": 1.13, "asymmetry": 0.39}, "Si2": {"Vzz_1e21_V_per_m2": 0.88, "asymmetry": 0.91}, "Si3": {"Vzz_1e21_V_per_m2": -0.65, "asymmetry": 0.51}, "Si4": {"Vzz_1e21_V_per_m2": -1.25, "asymmetry": 0.83}, "C": {"Vzz_1e21_V_per_m2": 0.35, "asymmetry": 0.4}, "N1": {"Vzz_1e21_V_per_m2": 2.17, "asymmetry": 0.33, "Vzz_axis": "at 36° to its shortest bond (to Si)", "isotope": "14N", "quadrupole_coupling_size_MHz": 1.07, "highest_NQR_line_MHz": 0.894}, "N2": {"Vzz_1e21_V_per_m2": 1.94, "asymmetry": 0.66, "Vzz_axis": "at 41° to its shortest bond (to Si)", "isotope": "14N", "quadrupole_coupling_size_MHz": 0.961, "highest_NQR_line_MHz": 0.879}, "N3": {"Vzz_1e21_V_per_m2": 2.21, "asymmetry": 0.54, "Vzz_axis": "at 40° to its shortest bond (to Si)", "isotope": "14N", "quadrupole_coupling_size_MHz": 1.09, "highest_NQR_line_MHz": 0.965}, "N4": {"Vzz_1e21_V_per_m2": 1.58, "asymmetry": 0.48, "Vzz_axis": "at 36° to its shortest bond (to Si)", "isotope": "14N", "quadrupole_coupling_size_MHz": 0.78, "highest_NQR_line_MHz": 0.678}, "N5": {"Vzz_1e21_V_per_m2": 1.99, "asymmetry": 0.35, "Vzz_axis": "at 44° to its shortest bond (to Si)", "isotope": "14N", "quadrupole_coupling_size_MHz": 0.984, "highest_NQR_line_MHz": 0.824}, "N6": {"Vzz_1e21_V_per_m2": 1.97, "asymmetry": 0.86, "Vzz_axis": "at 29° to its shortest bond (to Si)", "isotope": "14N", "quadrupole_coupling_size_MHz": 0.975, "highest_NQR_line_MHz": 0.94}}}, "structure": {"cell": {"a": 5.953, "b": 9.961, "c": 11.951, "beta": 119.62}, "sites": [["Gd", "4e", 0.1612, 0.0882, 0.4212], ["Gd", "4e", 0.1665, 0.0615, 0.9032], ["Si", "4e", 0.1749, 0.2298, 0.6604], ["Si", "4e", 0.3038, 0.7096, 0.8243], ["Si", "4e", 0.3367, 0.7091, 0.5785], ["Si", "4e", 0.4908, 0.5196, 0.2471], ["C", "4e", 0.4767, 0.7076, 0.2441], ["N", "4e", 0.0019, 0.2064, 0.0043], ["N", "4e", 0.0134, 0.2355, 0.2449], ["N", "4e", 0.1971, 0.0565, 0.6395], ["N", "4e", 0.2742, 0.5387, 0.7862], ["N", "4e", 0.439, 0.542, 0.6036], ["N", "4e", 0.4649, 0.7257, 0.989]], "relaxed_in": "r²SCAN", "starting_structure": "a calculated one from the Materials Project"}, "ground_state": {"method": "r²SCAN", "program": "dft", "energy_above_hull_meV_per_atom": 0, "magnetic_order": "antiferromagnetic", "kind_of_order_is_decided_in_this_method": false}, "notes_on_the_results": {"notes": ["By Löwdin's projections, N1's p orbital along the axis of Vzz holds 1.42 electrons, and the two across it 1.54 each on average; N3's p orbital along the axis of Vzz holds 1.42 electrons, and the two across it 1.54 each on average; N5's p orbital along the axis of Vzz holds 1.43 electrons, and the two across it 1.53 each on average. These counts move charge from anions to cations, so they compare only between sites with like neighbours, and to about 0.03 electron. In our tests an imbalance of under 0.2 electron followed the gradient poorly.", "Where the asymmetry is near 1, Vzz's sign and axis say little.", "The remaining notes are on the crystal's structure and ground state.", "The magnetic order is undecided, since the lowest states are too close to rank with confidence."]}, "run_times": {"this_property": ["r²SCAN single point with electric field gradients (52 atoms, 60 k-points, spin-polarised): 2.1 min on 16 vCPUs (AMD EPYC).", "r²SCAN single point (52 atoms, 60 k-points, spin-polarised): 3.0 min on 16 vCPUs (AMD EPYC).", "Together these used 82 vCPU-minutes."]}}